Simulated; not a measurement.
{"formula": "HfS2", "space_group": "P6_3/mmc", "property": "Seebeck coefficient against doping and temperature", "of": {"carriers": "holes"}, "method": {"name": "Boltzmann equation at a constant relaxation time, on r²SCAN's bands with spin–orbit coupling and without rVV10", "program": "The DFT code and BoltzTraP2 26.3.1", "known_error": "In our only tests with gaps over 1 eV in r²SCAN, on three oxides and TiCoSb, whose gaps reach 2.2 eV, it fell short of all 14 measured coefficients, typically by a third. Our checks add no k-points between the lines that a note describes, so a value can occasionally be off by several times what they show, above all where many bands cross near an edge, as in a supercell."}, "notes": ["Each mass is that of one parabolic band with as many holes and the same conductivity or Seebeck coefficient.", "The values without an axis are for grains of all orientations side by side.", "While one sign of carrier conducts, the coefficient depends on how the relaxation time changes with energy, and not on its length. The second set of values has scattering in proportion to the density of states, which in doped crystals missed measurements by more, nearly always falling short, and sometimes had the wrong sign.", "The highest power factor is sought among the dopings of 10¹⁷ to 10²¹ per cm³ that give the coefficient the carriers' own sign, and leave the Fermi level within 0.5 eV of the gap.", "Doping only moves the Fermi level in the static crystal's bands, which is crude at 10²¹ per cm³. Phonon drag and polarons are left out, and whether the crystal can be so doped or so heated isn't calculated.", "The remaining notes are on the crystal's structure and ground state.", "The gap in r²SCAN+rVV10 is typically 20 to 30% too narrow, by our tests."], "caution": "Some of these results are doubtful; see the notes after them.", "values": {"net_doping_per_cm3": [1e+18, 1e+19, 1e+20, 1e+21], "seebeck_coefficient_microvolt_per_K": {"300 K": [628, 430, 236, 67], "600 K": [701, 502, 305, 119], "900 K": [732, 544, 347, 156]}, "seebeck_coefficient_with_scattering_by_density_of_states_microvolt_per_K": {"300 K": [537, 342, 177, 53], "600 K": [657, 460, 268, 100], "900 K": [691, 512, 317, 134]}, "seebeck_coefficient_by_axis_microvolt_per_K": {"a": {"300 K": [616, 419, 230, 67], "600 K": [701, 503, 307, 126], "900 K": [732, 551, 354, 167]}, "c": {"300 K": [640, 441, 242, 66], "600 K": [700, 502, 303, 111], "900 K": [731, 537, 338, 144]}}, "conductivity_over_relaxation_time_1e18_per_ohm_m_s": {"300 K": [0.042, 0.42, 4.1, 36], "600 K": [0.038, 0.38, 3.7, 34], "900 K": [0.035, 0.35, 3.5, 33]}, "conductivity_over_relaxation_time_by_axis_1e18_per_ohm_m_s": {"a": {"300 K": [0.033, 0.33, 3.1, 26], "600 K": [0.029, 0.28, 2.8, 26], "900 K": [0.027, 0.27, 2.7, 26]}, "c": {"300 K": [0.06, 0.6, 6.1, 55], "600 K": [0.056, 0.56, 5.6, 51], "900 K": [0.052, 0.51, 5.1, 47]}}, "undoped_seebeck_coefficient_microvolt_per_K": {"600 K": -153, "900 K": -117}, "undoped_seebeck_coefficient_with_scattering_by_density_of_states_microvolt_per_K": {"600 K": -558, "900 K": -356}, "undoped_seebeck_coefficient_by_axis_microvolt_per_K": {"a": {"600 K": -454, "900 K": -331}, "c": {"600 K": 480, "900 K": 366}}, "undoped_conductivity_over_relaxation_time_1e18_per_ohm_m_s": {"600 K": 3.9e-05, "900 K": 0.0054}, "undoped_conductivity_over_relaxation_time_by_axis_1e18_per_ohm_m_s": {"a": {"600 K": 4e-05, "900 K": 0.0056}, "c": {"600 K": 3.8e-05, "900 K": 0.005}}, "undoped_carriers_of_each_sign_per_cm3": {"600 K": 450000000000000.0, "900 K": 6.6e+16}, "fermi_level_below_the_valence_band_top_eV": {"300 K": [-0.11, -0.05, 0.01, 0.13], "600 K": [-0.29, -0.17, -0.05, 0.12], "900 K": [-0.49, -0.31, -0.13, 0.09]}, "conductivity_mass_in_electron_masses": {"300 K": [0.67, 0.67, 0.69, 0.78], "600 K": [0.75, 0.75, 0.75, 0.82], "900 K": [0.8, 0.8, 0.81, 0.86]}, "seebeck_mass_in_electron_masses": {"300 K": [2.8, 2.8, 2.8, 2.3], "600 K": [2.5, 2.5, 2.5, 2.2], "900 K": [2.3, 2.3, 2.3, 2.2]}, "highest_power_factor_over_relaxation_time_1e10_W_per_m_K2_s": {"300 K": 26, "600 K": 53, "900 K": 80}, "doping_at_that_power_factor_per_cm3": {"300 K": 3e+20, "600 K": 5e+20, "900 K": 9e+20}, "seebeck_coefficient_at_that_power_factor_microvolt_per_K": {"300 K": 162, "600 K": 168, "900 K": 165}, "gap_of_these_bands_eV": 1.35}, "structure": {"cell": {"a": 3.63, "c": 12.9}, "sites": [["Hf", "2a", 0, 0, 0], ["S", "4f", "1/3", "2/3", 0.1114]], "relaxed_in": "r²SCAN+rVV10", "starting_structure": "a calculated one from the Alexandria database"}, "ground_state": {"method": "r²SCAN+rVV10", "program": "dft", "energy_above_hull_meV_per_atom": 26, "magnetic_order": "none"}, "notes_on_the_results": {"notes": ["The undoped crystal's own electrons and holes change the coefficient by 10 μV/K or more up to 10¹⁸ per cm³ at 900 K, and the second set's often at heavier doping and lower temperature too. Those values hang on the gap, and on giving electrons and holes the same relaxation time. r²SCAN usually makes a gap too narrow. HSE06 gives these bands a gap of 1.82 eV.", "The bands have a gap of 1.35 eV, against a gap of 1.37 eV without spin–orbit coupling.", "The sums count the calculated bands' states within 1.2 eV of the band edges, with BoltzTraP2's limit on the Fermi function's argument (fd._FD_XMAX) set to 60. For the second set, our script finds the mean squared velocity at each energy in bins of 0.005 meV, on up to eight randomly shifted k-meshes.", "BoltzTraP2 interpolated the bands from 384 k-points that symmetry leaves distinct, and misses further points near the edges by about 2 meV. The crystal's lattice planes lie up to 12.9 Å apart, so each k-point near a band edge was put on a line of 12 across the zone, at right angles to those planes. As a check, the sums were repeated with lines of half as many, and with a Fourier series that is smoother from one line to the next, each time with other random shifts. That changes the given tables of Seebeck coefficients and conductivities by 4% or less, with a coefficient's size taken as at least 86 μV/K and at most 500.", "The undoped values hang on the gap, and the coefficient above all on the assumption that electrons and holes have the same relaxation time. At 600 and 900 K they hold only for a perfect crystal, since a real one's defects can outnumber so few carriers. At 300 K so few carriers cross the gap that they aren't given.", "The remaining notes are on the crystal's structure and ground state.", "The crystal lies 26 meV per atom above another structure of this formula, in space group P-3m1."]}, "run_times": {"this_property": ["r²SCAN single point, 2 runs (6 atoms): 3 s (98 k-points) and 3 s (300 k-points) on 4 vCPUs (AMD EPYC).", "r²SCAN single point with band energies, 2 runs (6 atoms, 98 k-points): 4 s (bands at 35 k-points) and 5 s (bands at 58 k-points) on 4 vCPUs (AMD EPYC).", "r²SCAN+SOC single point with band energies, 2 runs (6 atoms, 98 k-points): 36 s (bands at 28 k-points) and 63 s (bands at 206 k-points) on 4 vCPUs.", "r²SCAN+SOC single point with band energies, 2 runs (6 atoms, 98 k-points): 11 s (bands at 90 k-points) and 15 s (bands at 106 k-points) on 16 vCPUs (AMD EPYC).", "BoltzTraP2, band interpolation and Boltzmann transport, 3 runs (6 atoms, 10 bands): from 14 s (384 irreducible k-points) to 19 s (324 irreducible k-points) on 4 vCPUs (AMD EPYC), summing to 48 s.", "Together these used 18 vCPU-minutes."]}}